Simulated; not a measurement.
{"formula": "TlRh(SO4)2", "space_group": "C2/m", "property": "orbital make-up of the electronic states", "method": {"name": "r²SCAN, with Löwdin's projections of the states", "program": "our DFT code", "known_error": "In our tests on 61 crystals, our DFT code and VASP agreed within 0.05 eV on a centre and 1 point on a share nine times in ten, but another choice of orbitals often changes a share by 10 to 60% of itself, and typically moves a centre by 0.1 eV, or by 0.3 for an early metal's d and 0.7 for a metal's p."}, "notes": ["Our DFT code projects the states on free atoms' orbitals, made orthogonal by Löwdin's method, and our own script averages over energy, so counts and shares are approximate.", "A shell's centre is the mean energy of the middle 80% of its filled states, over all its element's atoms, and its marks are the means around their 10% and 90% points. Its count includes its share of the bonds, so a formally empty shell has one too.", "What a shell has below the lowest energy that is counted, as in the 2s bands of N, O and F, is left out, so its count can be short.", "Energies are from the valence-band top, and states are counted down to −12 eV, or −17 for Tl 6s. A shell may have gaps between its marks, so its centre is a mean and needn't be a level. Weight in a distant band can pull a mark far out, and the centre too.", "The shares of the highest filled and the lowest empty state are means over any states that are degenerate with them. Those within 0.3 eV can differ, since a flatter band nearby can outweigh that state.", "The rest of the states lies in shells that aren't named, such as most elements' outer s, or in no orbital, as between the atoms. Most metals' empty p shells aren't projected on, so their neighbours' counts and shares take in part of that weight.", "These states are calculated without spin–orbit coupling, which would split Tl 6p.", "The remaining notes are on the crystal's structure and ground state.", "In our tests on compounds of Rh, Ir, Pd, Pt or Au with oxygen or a halogen, the gap in r²SCAN was typically 30 to 50% narrower than HSE06's, which may itself be too wide."], "structure": {"cell": {"a": 7.998, "b": 5.195, "c": 8.225, "beta": 97.64}, "sites": [["Tl", "2a", 0, 0, 0], ["Rh", "2c", 0, 0, 0.5], ["S", "4i", 0.3823, 0, 0.6875], ["O", "4i", 0.2548, 0, 0.5397], ["O", "4i", 0.3184, 0, 0.8441], ["O", "8j", 0.0071, 0.2667, 0.3196]], "relaxed_in": "r²SCAN", "starting_structure": "a calculated one from the Alexandria database"}, "values": {"filled_shells": {"Tl 6s": {"electrons_per_atom": 2.0, "centre_eV": -2.82, "lower_mark_eV": -5.4, "upper_mark_eV": -1.6}, "Tl 6p": {"electrons_per_atom": 0.4, "centre_eV": -4.85, "lower_mark_eV": -9.2, "upper_mark_eV": -1.9}, "Rh 4d": {"electrons_per_atom": 7.3, "centre_eV": -2.19, "lower_mark_eV": -7.1, "upper_mark_eV": -0.3}, "S 3p": {"electrons_per_atom": 1.2, "centre_eV": -7.49, "lower_mark_eV": -8.7, "upper_mark_eV": -4.1}, "O 2p": {"electrons_per_atom": 4.8, "centre_eV": -4.34, "lower_mark_eV": -8.5, "upper_mark_eV": -1.6}}, "shares_within_0.3_eV_of_the_valence_band_top_percent": {"Rh 4d": 54, "O 2p": 43, "Tl 6s": 1, "the rest": 1}, "shares_within_0.3_eV_of_the_conduction_band_bottom_percent": {"Rh 4d": 61, "O 2p": 22, "S 3p": 4, "Tl 6p": 1, "the rest": 12}, "shares_of_the_highest_filled_state_percent": {"Rh 4d": 54, "O 2p": 43, "Tl 6s": 2, "the rest": 1}, "shares_of_the_lowest_empty_state_percent": {"Rh 4d": 62, "O 2p": 19, "S 3p": 4, "Tl 6p": 2, "the rest": 13}}, "ground_state": {"method": "r²SCAN", "program": "our DFT code", "energy_above_hull_meV_per_atom": 0, "magnetic_order": "none"}, "run_times": {"this_property": ["Our DFT code, r²SCAN single point with density of states (12 atoms, 108 k-points, 1,183-point k-mesh for the density of states): 33 s on 16 vCPUs (Intel Xeon)."]}}